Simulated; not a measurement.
{"material": "Pb(001) on TaN-ended Ta₂N(−12−11) (ε-Fe₂N structure)", "family": "metal films on conducting carbides and nitrides", "design": {"metal": "Pb(001)", "substrate": "Ta2N(-12-11):TaN"}, "interface": "Pb(001) on TaN-ended Ta₂N(−12−11) (ε-Fe₂N structure)", "metal_structure": "fcc", "model": "A clean film on a clean face, at 0 K. It is strained to a common cell with at least six of its atoms to a layer, and never to a smaller one or a multiple of that, even where the two lattices match, so it usually meets the face at many different sites. The work of adhesion is the work to part them, or twice the metal's surface energy if that is less. The contact angle follows from it by the Young–Dupré equation.", "method": "r²SCAN+rVV10 with PAW at 450 eV, in the DFT code. The learned potential PET-MAD searched for the face's reconstruction and the film's placing, and DFT relaxed the lowest that it found, with the ceramic's lower half held and the film's outer layers rigid. There is no dipole correction. Each material's crystal and surface energy, and an insulator's band edges, were calculated once beforehand, and aren't among this design's timed runs.", "check_against_measurements": {"summary": "The work of adhesion was compared with published wetting, mostly read at second hand (Samsonov 1980, Xiao 1996, Nicholas 1998, Frage 2002, and others). Nearly all is of liquid drops, whose works were divided by 0.78, the median ratio of the liquids' measured tensions to the calculated surface energies. Only six pairs on these crystals were scored, too few for a verdict. Changes between Ag, Cu, Co and Ni on TiN were 0.89 J/m² off, against 1.68 for predicting none. The one change of substrate was 2.7 J/m² off, against a single doubtful angle for Co on ZrN, so the least change is supported only for a change of metal. On TiN and TiC, Ag, Cu, Co and Sn came out 0.5 to 1.2 J/m² too high. Pairs that reacted in the laboratory or were disputed were left out, though some are allowed here, such as Co on TiC. The angle was not scored, and the height is unchecked. Those six are all on the rock salt structure. Two that were found later, Cu on Mo₂C and Ag on Ti₂SnC, were missed by 0.1 and 0.2 J/m². The second was calculated to wet fully, so its value is just twice silver's surface energy. The other structures are unchecked, as are films of Sb, Bi and compounds.", "properties": {"work of adhesion": {"bar": "missed, with an error in a change of 1.30 J/m² where at most 0.45 was allowed, on 4 independent changes where 8 were needed", "least_change_taken_as_resolved": "1.5 J/m²"}}}, "warnings": ["This face's ending names its highest atoms, or an ionic crystal's highest cation, which needn't make up its whole outer plane."], "caution": "Some of these results are doubtful; see the notes after them.", "work_of_adhesion_J_per_m2": 0.93, "work_to_part_J_per_m2": 1.81, "work_to_part_before_sides_relax_J_per_m2": 2.29, "work_to_part_by_PET_MAD_J_per_m2": 1.64, "given_back_as_sides_relax_J_per_m2": {"film": 0.29, "ceramic": 0.18}, "contact_angle_degrees": 0, "metal_surface_energy_J_per_m2": 0.47, "ceramic_surface_energy_mean_of_both_faces_J_per_m2": 2.78, "first_layer_above_highest_ceramic_atom_angstrom": 2.35, "first_layer_to_nearest_ceramic_atom": {"Pb–Ta": {"least_angstrom": 2.83, "mean_angstrom": 3.0, "film_atoms": 8, "film_atoms_near_the_least": 8, "near_means_within_angstrom": 0.35}, "Pb–N": {"least_angstrom": 3.01, "mean_angstrom": 3.51, "film_atoms": 8, "film_atoms_near_the_least": 1, "near_means_within_angstrom": 0.35}}, "in_the_top_angstrom_of_a_cell_of_the_bare_face": "2 N and 6 Ta", "area_angstrom2": 102.1, "film_principal_strains": [0.0492, -0.0086], "angle_as_laid_between_film_shortest_in_plane_bond_and_face_shortest_repeat_degrees": 0.0, "k_mesh": [4, 2, 1], "crystals": ["Ta₂N is indexed in P-31m, with a = 5.279 Å, c = 4.921 Å, as DFT relaxed it. It started from the Materials Project's entry mp-1079438, which PET-MAD relaxed first."], "structure_relaxed_by_PET_MAD": {"cell_angstrom": [[7.217, 0.0, 0.0], [-2.849, 14.149, 0.0], [0.0, 0.0, 29.218]], "elements": ["Ta", "Ta", "Ta", "Ta", "Ta", "Ta", "N", "N", "N", "N", "Ta", "Ta", "Ta", "Ta", "Ta", "Ta", "N", "N", "Ta", "Ta", "Ta", "Ta", "Ta", "Ta", "N", "N", "N", "N", "Ta", "Ta", "Ta", "Ta", "Ta", "Ta", "N", "N", "Ta", "Ta", "Ta", "Ta", "Ta", "Ta", "N", "N", "N", "N", "Ta", "Ta", "Ta", "Ta", "Ta", "Ta", "N", "N", "Ta", "Ta", "Ta", "Ta", "Ta", "Ta", "N", "N", "N", "N", "Ta", "Ta", "Ta", "Ta", "Ta", "Ta", "N", "N", "Pb", "Pb", "Pb", "Pb", "Pb", "Pb", "Pb", "Pb", "Pb", "Pb", "Pb", "Pb", "Pb", "Pb", "Pb", "Pb", "Pb", "Pb", "Pb", "Pb", "Pb", "Pb", "Pb", "Pb", "Pb", "Pb", "Pb", "Pb", "Pb", "Pb", "Pb", "Pb"], "positions_angstrom": [[-0.91, 12.546, 13.548], [0.516, 5.475, 13.57], [4.362, 10.256, 13.625], [5.816, 3.18, 13.626], [2.368, 7.791, 13.616], [3.817, 0.74, 13.616], [4.21, 12.352, 13.5], [5.632, 5.275, 13.516], [0.283, 7.592, 13.489], [1.734, 0.513, 13.496], [0.07, 9.719, 13.286], [1.5, 2.654, 13.302], [2.072, 12.196, 13.287], [3.48, 5.112, 13.301], [5.423, 7.373, 13.198], [6.874, 0.295, 13.152], [3.893, 8.617, 12.35], [5.335, 1.55, 12.336], [2.402, 9.844, 11.357], [3.837, 2.773, 11.356], [4.321, 12.191, 11.272], [5.743, 5.13, 11.289], [0.475, 7.504, 11.274], [1.912, 0.434, 11.272], [0.261, 9.646, 11.165], [1.696, 2.574, 11.174], [2.181, 11.985, 11.169], [3.605, 4.91, 11.178], [1.992, 14.14, 10.945], [3.42, 7.062, 10.952], [-1.885, 9.401, 10.954], [-0.449, 2.338, 10.948], [0.051, 11.774, 10.966], [1.477, 4.701, 10.968], [-1.42, 12.981, 9.956], [0.002, 5.902, 9.959], [5.746, 7.113, 8.975], [7.17, 0.038, 8.975], [0.46, 9.472, 8.974], [1.884, 2.397, 8.974], [2.39, 11.829, 8.974], [3.814, 4.754, 8.974], [2.184, 13.968, 8.788], [3.608, 6.893, 8.788], [-1.678, 9.251, 8.788], [-0.253, 2.177, 8.788], [-1.838, 11.378, 8.619], [-0.414, 4.303, 8.619], [0.067, 13.706, 8.619], [1.492, 6.631, 8.619], [3.411, 9.024, 8.574], [4.836, 1.95, 8.574], [1.892, 10.266, 7.622], [3.317, 3.191, 7.622], [0.38, 11.506, 6.736], [1.805, 4.431, 6.736], [2.372, 13.814, 6.606], [3.796, 6.739, 6.606], [-1.487, 9.098, 6.606], [-0.062, 2.023, 6.606], [-1.685, 11.241, 6.297], [-0.261, 4.166, 6.297], [0.232, 13.583, 6.298], [1.656, 6.509, 6.298], [1.37, 8.58, 6.499], [2.795, 1.505, 6.499], [3.445, 11.113, 6.504], [4.869, 4.039, 6.504], [-1.95, 13.413, 6.347], [-0.525, 6.339, 6.347], [5.266, 7.505, 5.5], [6.69, 0.43, 5.5], [7.559, 3.709, 16.217], [8.063, 6.954, 16.44], [5.96, 10.473, 16.093], [7.767, 13.348, 16.203], [10.826, 3.056, 15.709], [11.492, 7.306, 16.039], [2.125, 10.189, 15.704], [3.407, 14.865, 15.926], [5.668, 1.768, 18.861], [5.687, 5.215, 18.66], [6.214, 8.706, 18.764], [6.071, 12.392, 18.776], [9.432, 1.832, 18.423], [9.533, 5.236, 18.804], [9.825, 8.93, 18.692], [9.734, 12.366, 18.62], [7.575, 3.491, 21.242], [7.765, 7.029, 21.242], [7.954, 10.566, 21.242], [8.144, 14.103, 21.242], [11.183, 3.491, 21.242], [11.373, 7.029, 21.242], [4.346, 10.566, 21.242], [4.536, 14.103, 21.242], [5.676, 1.723, 23.718], [5.866, 5.26, 23.718], [6.055, 8.797, 23.718], [6.245, 12.335, 23.718], [9.284, 1.723, 23.718], [9.474, 5.26, 23.718], [9.664, 8.797, 23.718], [9.854, 12.335, 23.718]]}, "structure_relaxed_by_DFT": {"cell_angstrom": [[7.217, 0.0, 0.0], [-2.849, 14.149, 0.0], [0.0, 0.0, 29.218]], "elements": ["Ta", "Ta", "Ta", "Ta", "Ta", "Ta", "N", "N", "N", "N", "Ta", "Ta", "Ta", "Ta", "Ta", "Ta", "N", "N", "Ta", "Ta", "Ta", "Ta", "Ta", "Ta", "N", "N", "N", "N", "Ta", "Ta", "Ta", "Ta", "Ta", "Ta", "N", "N", "Ta", "Ta", "Ta", "Ta", "Ta", "Ta", "N", "N", "N", "N", "Ta", "Ta", "Ta", "Ta", "Ta", "Ta", "N", "N", "Ta", "Ta", "Ta", "Ta", "Ta", "Ta", "N", "N", "N", "N", "Ta", "Ta", "Ta", "Ta", "Ta", "Ta", "N", "N", "Pb", "Pb", "Pb", "Pb", "Pb", "Pb", "Pb", "Pb", "Pb", "Pb", "Pb", "Pb", "Pb", "Pb", "Pb", "Pb", "Pb", "Pb", "Pb", "Pb", "Pb", "Pb", "Pb", "Pb", "Pb", "Pb", "Pb", "Pb", "Pb", "Pb", "Pb", "Pb"], "positions_angstrom": [[-0.924, 12.577, 13.517], [0.505, 5.497, 13.518], [4.37, 10.264, 13.597], [5.812, 3.181, 13.606], [2.369, 7.789, 13.601], [3.825, 0.748, 13.603], [4.178, 12.35, 13.453], [5.593, 5.272, 13.48], [0.278, 7.633, 13.43], [1.736, 0.556, 13.457], [0.057, 9.736, 13.242], [1.491, 2.667, 13.269], [2.053, 12.2, 13.235], [3.468, 5.124, 13.266], [5.419, 7.374, 13.199], [6.867, 0.299, 13.139], [3.89, 8.62, 12.352], [5.326, 1.559, 12.339], [2.408, 9.84, 11.317], [3.836, 2.777, 11.317], [4.326, 12.2, 11.256], [5.747, 5.142, 11.278], [0.468, 7.501, 11.26], [1.903, 0.431, 11.26], [0.269, 9.649, 11.158], [1.7, 2.578, 11.173], [2.184, 11.98, 11.158], [3.603, 4.906, 11.177], [1.972, 14.153, 10.939], [3.399, 7.071, 10.947], [-1.892, 9.424, 10.941], [-0.459, 2.361, 10.942], [0.065, 11.768, 10.918], [1.485, 4.696, 10.93], [-1.411, 12.975, 9.953], [0.008, 5.896, 9.953], [5.746, 7.113, 8.975], [7.17, 0.038, 8.975], [0.46, 9.472, 8.974], [1.884, 2.397, 8.974], [2.39, 11.829, 8.974], [3.814, 4.754, 8.974], [2.184, 13.968, 8.788], [3.608, 6.893, 8.788], [-1.678, 9.251, 8.788], [-0.253, 2.177, 8.788], [-1.838, 11.378, 8.619], [-0.414, 4.303, 8.619], [0.067, 13.706, 8.619], [1.492, 6.631, 8.619], [3.411, 9.024, 8.574], [4.836, 1.95, 8.574], [1.892, 10.266, 7.622], [3.317, 3.191, 7.622], [0.38, 11.506, 6.736], [1.805, 4.431, 6.736], [2.372, 13.814, 6.606], [3.796, 6.739, 6.606], [-1.487, 9.098, 6.606], [-0.062, 2.023, 6.606], [-1.685, 11.241, 6.297], [-0.261, 4.166, 6.297], [0.232, 13.583, 6.298], [1.656, 6.509, 6.298], [1.37, 8.58, 6.499], [2.795, 1.505, 6.499], [3.445, 11.113, 6.504], [4.869, 4.039, 6.504], [-1.95, 13.413, 6.347], [-0.525, 6.339, 6.347], [5.266, 7.505, 5.5], [6.69, 0.43, 5.5], [7.599, 3.718, 16.087], [7.958, 6.953, 16.324], [6.008, 10.58, 15.971], [7.829, 13.345, 16.099], [10.843, 3.042, 15.65], [11.494, 7.402, 15.999], [2.103, 10.2, 15.583], [3.555, 14.814, 15.907], [5.604, 1.778, 18.676], [5.82, 5.273, 18.62], [6.096, 8.792, 18.595], [6.087, 12.417, 18.643], [9.395, 1.823, 18.362], [9.597, 5.248, 18.57], [9.726, 8.849, 18.542], [9.899, 12.353, 18.426], [7.557, 3.5, 20.969], [7.747, 7.037, 20.969], [7.936, 10.574, 20.969], [8.126, 14.112, 20.969], [11.165, 3.5, 20.969], [11.355, 7.037, 20.969], [4.328, 10.574, 20.969], [4.518, 14.112, 20.969], [5.658, 1.731, 23.446], [5.848, 5.268, 23.446], [6.037, 8.806, 23.446], [6.227, 12.343, 23.446], [9.266, 1.731, 23.446], [9.456, 5.268, 23.446], [9.646, 8.806, 23.446], [9.836, 12.343, 23.446]]}, "work_of_adhesion_is_capped": "The calculated work to part is larger than the metal's own work of cohesion, so the work of adhesion is the latter. The work to part is the interface's, and a margin of under about 0.1 J/m² doesn't settle which would break first.", "notes_on_the_results": {"warnings": ["The first layer's atoms have moved sideways against one another by 1.0 Å in rms, so that layer has turned or rearranged under the rest of the film, and the results are for that structure. In PET-MAD this placing takes 1.64 J/m² to part, against a median of 1.63 for all 16.", "Relaxed from where they part, the two sides would give 1.90 J/m². The work to part is less, since a side lies lower when it's relaxed as it was first made."]}, "run_times": ["search of a film's placings with PET-MAD (104 atoms): 73 s on 16 vCPUs (AMD EPYC).", "r²SCAN+rVV10 relaxation of a slab, 5 runs (32 to 104 atoms): 49 to 407 s each on 16 vCPUs (AMD EPYC, Intel Xeon)."]}